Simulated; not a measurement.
{"formula": "TlPrMo2O8", "space_group": "P4/nnc", "property": "lattice thermal conductivity", "of": {"temperature_K": 600}, "method": {"name": "the phonons' Boltzmann equation with three-phonon, four-phonon and isotope scattering, and wave-like tunnelling between branches, on forces from r²SCAN", "program": "Our DFT code, phono3py 4.13 and FourPhonon 1.3, with our own scripts for the force constants", "known_error": "In our tests near 300 K, some in PBEsol, crystals that were too anharmonic for this method or had imaginary modes came out at 0.3 to 4 times the measured value."}, "notes": ["The crystal is taken as perfectly ordered, and any mixing of its elements on one kind of site, as in a solid solution, would usually lower the conductivity, and greatly if their masses differ widely.", "Wavevectors q are in the reciprocal axes of the conventional cell.", "The vibrations are calculated without spin–orbit coupling, which can shift them with such heavy atoms.", "Our tests of these vibrations against measurement had no crystal with a partly filled 4f shell in the core.", "The remaining notes are on the crystal's structure and ground state.", "Pr is calculated as trivalent, with its 4f electrons held in the core, so their moment and levels are left out. Its PAW file is pslibrary's, regenerated with an added f projector that was set by agreement with VASP.", "Pr's filled 4f level can really lie above the anions' bands, and narrow the gap greatly.", "The gap in r²SCAN is usually too narrow, unless a real 4f level lies inside it.", "The ground state's values with spin–orbit coupling are our DFT code's without it, plus the changes that VASP finds in r²SCAN, since our DFT code can't add it with our PAW files that hold 4f electrons in the core."], "caution": "Some of these results are doubtful; see the notes after them.", "values": {"conductivity_W_per_m_K": null}, "structure": {"origin_choice": 2, "cell": {"a": 6.312, "c": 9.633}, "sites": [["Tl", "2a", 0.25, 0.25, 0.25], ["Pr", "2b", 0.25, 0.25, 0.75], ["Mo", "4d", 0.25, 0.75, 0], ["O", "16k", 0.0585, 0.6329, 0.1102]], "relaxed_in": "r²SCAN", "starting_structure": "a calculated one from the Materials Project"}, "ground_state": {"method": "r²SCAN", "program": "our DFT code", "energy_above_hull_meV_per_atom": 0, "magnetic_order_without_4f_moments": "none"}, "notes_on_the_results": {"notes": ["The conductivity isn't settled, since at 600 K the calculated widths of its phonons are on average 9.8% of their frequencies, and we trust this perturbation theory only up to 8%. Without four-phonon scattering, whose calculated rates are unsure once they are so high, the mean width would be 5.5%. The fitted force constants give no imaginary phonon.", "The solution itself came to 0.79 W/(m K), as a mean over directions. That and the figures below may be far off, and count as no values. In our tests, crystals that were too anharmonic mostly came out at 0.4 to 0.9 times their measured conductivities, but CuI at 4 times. The force constants were fitted to the forces in 58 randomly displaced supercells, with Born charges found by perturbation theory in our DFT code with r²SCAN.", "By direction, the solution came to 0.77 W/(m K) in the plane of a and b, and 0.83 along c.", "The heat capacity is 2.38 MJ/(m³ K). In displacements as large as classical thermal motion's, the cubic forces are 20% of the harmonic ones. The strongest bonds set that figure, which says little of a loosely held atom. Over all the modes, most of which carry little heat, the phonons' widths are on average 9.8% of their frequencies, and would be 5.5% without four-phonon scattering. Four-phonon collisions make 28% of the scattering of those that carry the heat.", "Half of the heat is carried by phonons below 96 cm⁻¹, and nine tenths below 352, in a spectrum that reaches 932 and whose widest gap runs from 394 to 784. Half is carried by free paths of over 0.95 nm, in modes that hold 5.5% of the heat capacity. Half is carried by phonons that are faster than 1.5 km/s, and half by those that live longer than 0.64 ps. These medians follow whichever modes still carry the heat, so more scattering can raise them.", "By frequency, in steps of 100 cm⁻¹ from zero, the shares of the heat are 52, 28, 4, 11, 0, 0, 0, 1 and 3%, with 2% above 900. By branch, counted from the lowest at each wavevector, the first 6 carry 10, 10, 1, 0, 2 and 0%, and the other 66 together 76%.", "These are the 8 modes with the largest shares of the heat on this mesh of 245 wavevectors, each with its number of equivalent wavevectors, its frequency, speed and lifetime, and their joint share: branch 2 at q = (1/7, 0, 0), ×4, 18 cm⁻¹, 2.2 km/s, 8.5 ps, 4.3%; branch 1 at q = (1/7, 0, 1/5), ×8, 18 cm⁻¹, 1.5 km/s, 8.1 ps, 3.1%; branch 2 at q = (1/7, 0, 1/5), ×8, 22 cm⁻¹, 1.7 km/s, 5.7 ps, 2.8%; branch 1 at q = (1/7, 0, 0), ×4, 15 cm⁻¹, 1.8 km/s, 7.3 ps, 2.4%; branch 5 at q = (1/7, 0, 1/5), ×8, 36 cm⁻¹, 1.7 km/s, 2.7 ps, 1.3%; branch 1 at q = (1/7, 1/7, 1/5), ×8, 22 cm⁻¹, 1.5 km/s, 3.8 ps, 1.3%; branch 1 at q = (0, 0, 1/5), ×2, 17 cm⁻¹, 2.2 km/s, 4.8 ps, 1.1%; branch 2 at q = (0, 0, 1/5), ×2, 17 cm⁻¹, 2.2 km/s, 4.8 ps, 1.1%. The modes nearest Γ also stand for the longer waves that the mesh misses, so their shares, and those of the lowest frequencies, depend on the mesh. The four-phonon rates are sampled at random, so the lifetime and share of a mode that is scattered mostly that way can be far off.", "It would be 25% higher without four-phonon scattering, the same with one isotope of each element, and the same by relaxation times. Tunnelling between modes gives 58% of it, or 0.46 W/(m K), which is left out of the shares of the heat above. Our own correction for the longest sound waves, which phono3py's mesh samples poorly, gives 3% of the conductivity. In grains of 100 nm, whose walls scatter every phonon, it is 0.78 W/(m K), or 99% as much. That includes 0.46 W/(m K) of tunnelling, which was calculated again with the walls' scattering added to the modes' widths. Of the heat in those grains, tunnelling aside, half is carried below 100 cm⁻¹ and nine tenths below 354, and the lowest three branches carry 19%. With tunnelling, the conductivity within such a grain is 0.76 W/(m K) along a, 0.76 along b and 0.82 along c. Tunnelling isn't calculated again for the mean values without four-phonon scattering and with one isotope of each element, but is held at 0.46 W/(m K).", "By the fitted force constants, the lowest optical mode at Γ is 32 cm⁻¹, moving the atoms mostly perpendicular to c, with 99% of its kinetic energy on Tl; and the lowest mode of the waves that double the cell, at M, is 29 cm⁻¹, moving the atoms mostly along c, with 85% of its kinetic energy on Tl. Under 40 cm⁻¹ the fit can be off by tens of cm⁻¹, and can hide a weak instability. A mode can be low because its atoms are heavy, so these shares needn't show which atom is held most loosely.", "At 600 K its phonons are strongly damped. Heat then also shifts their frequencies, which is left out, and can change the value by a third or more. The 4f levels of Pr, which scatter phonons and hold heat in a real crystal, are left out.", "A separate calculation of its harmonic spectrum, by frozen waves, found no imaginary mode at its own wavevectors."]}, "run_times": {"this_property": ["Drawing of randomly displaced supercells: 2 s on 4 vCPUs (AMD EPYC).", "Our DFT code, r²SCAN single point, 62 runs: from 10 s (96 atoms, 2 k-points) to 45 s (120 atoms, 6 k-points) on 16 vCPUs (AMD EPYC), summing to 19 min.", "Our DFT code, r²SCAN DFPT permittivity and Born charges with their ground state (24 atoms, 36 k-points): 86 s on 16 vCPUs (AMD EPYC).", "phono3py and FourPhonon, phonon Boltzmann transport with three-phonon scattering and randomly sampled four-phonon processes, after a fit of force constants to given forces (24 atoms, 245 three-phonon q-points): 2.4 min on 16 vCPUs (AMD EPYC).", "Together these used 6.1 vCPU-hours."]}}